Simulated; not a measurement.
{"formula": "Mg2HgCdS4", "space_group": "I-42m", "property": "Seebeck coefficient against doping and temperature", "of": {"carriers": "electrons"}, "method": {"name": "Boltzmann equation at a constant relaxation time, on HSE06's bands with spin–orbit coupling, as our own script fitted them to its levels and r²SCAN's", "program": "The DFT code and BoltzTraP2 26.3.1"}, "notes": ["BoltzTraP2 interpolated the bands from 112 k-points that symmetry leaves distinct, and misses further points near the edges by about 2 meV.", "Each mass is that of one parabolic band with as many electrons and the same conductivity or Seebeck coefficient.", "The values without an axis are for grains of all orientations side by side.", "While one sign of carrier conducts, the coefficient depends on how the relaxation time changes with energy, and not on its length. The second set of values has scattering in proportion to the density of states, which in doped crystals missed measurements by more, nearly always falling short, and sometimes had the wrong sign.", "The highest power factor is sought among the dopings of 10¹⁷ to 10²¹ per cm³ that give the coefficient the carriers' own sign, and leave the Fermi level within 0.5 eV of the gap.", "Doping only moves the Fermi level in the static crystal's bands, which is crude at 10²¹ per cm³. Phonon drag and polarons are left out, and whether the crystal can be so doped or so heated isn't calculated.", "The remaining notes are on the crystal's structure and ground state.", "The gap in r²SCAN is typically 20 to 30% too narrow, by our tests."], "caution": "Some of these results are doubtful; see the notes after them.", "structure": {"cell": {"a": 5.799, "c": 11.475}, "sites": [["Mg", "4d", 0, 0.5, 0.25], ["Hg", "2a", 0, 0, 0], ["Cd", "2b", 0, 0, 0.5], ["S", "8i", 0.2479, 0.2479, 0.3673]], "relaxed_in": "r²SCAN", "starting_structure": "a calculated one from the Alexandria database"}, "values": {"net_doping_per_cm3": [1e+18, 1e+19, 1e+20, 1e+21], "seebeck_coefficient_microvolt_per_K": {"300 K": [-301, -126, -33, null], "600 K": [-391, -202, -66, null], "900 K": [-446, -253, -96, null]}, "seebeck_coefficient_with_scattering_by_density_of_states_microvolt_per_K": {"300 K": [-251, -89, -15, null], "600 K": [-339, -154, -32, null], "900 K": [-390, -199, -51, null]}, "seebeck_coefficient_by_axis_microvolt_per_K": {"a": {"300 K": [-301, -126, -33, null], "600 K": [-391, -202, -66, null], "900 K": [-446, -253, -96, null]}, "c": {"300 K": [-301, -127, -34, null], "600 K": [-392, -203, -67, null], "900 K": [-447, -254, -97, null]}}, "conductivity_over_relaxation_time_1e18_per_ohm_m_s": {"300 K": [0.12, 1.2, 10, null], "600 K": [0.12, 1.1, 9.8, null], "900 K": [0.11, 1.1, 9.5, null]}, "conductivity_over_relaxation_time_by_axis_1e18_per_ohm_m_s": {"a": {"300 K": [0.13, 1.2, 10, null], "600 K": [0.12, 1.2, 10, null], "900 K": [0.11, 1.1, 9.8, null]}, "c": {"300 K": [0.11, 1.1, 9.3, null], "600 K": [0.11, 1.1, 9.2, null], "900 K": [0.1, 1.0, 8.9, null]}}, "fermi_level_above_the_conduction_band_bottom_eV": {"300 K": [-0.02, 0.07, 0.31, null], "600 K": [-0.1, 0.03, 0.31, null], "900 K": [-0.21, -0.01, 0.29, null]}, "conductivity_mass_in_electron_masses": {"300 K": [0.23, 0.24, 0.28, null], "600 K": [0.24, 0.25, 0.29, null], "900 K": [0.26, 0.26, 0.3, null]}, "seebeck_mass_in_electron_masses": {"300 K": [0.22, 0.22, 0.24, null], "600 K": [0.23, 0.23, 0.24, null], "900 K": [0.23, 0.23, 0.25, null]}, "highest_power_factor_over_relaxation_time_1e10_W_per_m_K2_s": {"300 K": 1.9, "600 K": 5.2, "900 K": 9.3}, "doping_at_that_power_factor_per_cm3": {"300 K": 9e+18, "600 K": 3e+19, "900 K": 5e+19}, "seebeck_coefficient_at_that_power_factor_microvolt_per_K": {"300 K": -134, "600 K": -132, "900 K": -135}, "gap_of_these_bands_eV": 2.57}, "ground_state": {"method": "r²SCAN", "program": "dft", "energy_above_hull_meV_per_atom": 27, "magnetic_order": "none"}, "notes_on_the_results": {"notes": ["The bands are r²SCAN's, corrected by a fit to HSE06's own levels at 53 k-points. Near the edges the fit misses a point that is left out of it by about 3 meV, on average.", "The bands have a gap of 2.57 eV, against a gap of 2.02 eV in r²SCAN with spin–orbit coupling.", "Within 0.3 eV of their bottom, the conduction bands have minima at Γ (one valley).", "A null Seebeck coefficient at one doping is where the Fermi level would lie over 0.5 eV beyond the gap, which wasn't calculated."], "on_the_method": {"known_error": "In our only tests with gaps over 1 eV in r²SCAN, on three oxides and TiCoSb, whose gaps reach 2.2 eV, it fell short of all 14 measured coefficients, typically by a third."}}, "run_times": {"this_property": ["r²SCAN+SOC single point with band energies, 3 runs (8 atoms, 75 k-points): from 13 s (bands at 27 k-points) to 28 s (bands at 37 k-points) on 16 vCPUs, summing to 63 s.", "r²SCAN+SOC single point with band energies (8 atoms, 75 k-points, bands at 5 k-points): 18 s on 4 vCPUs (AMD EPYC).", "Gaussian-process model of a hybrid's correction to the bands, 3 runs: 1 to 2 s each on 4 vCPUs (AMD EPYC), summing to 4 s.", "HSE06+SOC single point with band energies, 2 runs (8 atoms, 16 k-points, light settings): 3.1 min (bands at 20 k-points) and 3.6 min (bands at 28 k-points) on 16 vCPUs (AMD EPYC).", "BoltzTraP2, band interpolation and Boltzmann transport (8 atoms, 14 bands, 112 irreducible k-points): 6 s on 4 vCPUs (Intel Xeon).", "BoltzTraP2, band interpolation and search for valleys (8 atoms, 14 bands, 112 irreducible k-points): 3 s on 4 vCPUs (AMD EPYC).", "Together these used 2.1 vCPU-hours."]}}